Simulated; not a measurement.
{"formula": "Ca5Cu2Ag", "space_group": "I4/mcm", "property": "electric field gradients and quadrupole couplings", "method": {"name": "r²SCAN", "program": "dft", "known_error": "In our tests on 74 crystals, 83 quadrupole couplings of various elements lay typically 10% from the measured ones, and within 25% four times in five, though small ones can be far off."}, "notes": ["The gradients are for atoms at rest. Vzz is the tensor's principal value of largest size. A coupling is the size of eQVzz/h, for the isotope's tabulated quadrupole moment Q (Stone, IAEA, INDC(NDS)-0833, 2021). A site's number counts its element's sites in the structure's order."], "caution": "Some of these results are doubtful; see the notes after them.", "values": {"sites": {"Ca1": {"Vzz_1e21_V_per_m2": 1.17, "asymmetry": 0.0, "isotope": "43Ca", "quadrupole_coupling_size_MHz": 1.16, "highest_NQR_line_MHz": 0.248}, "Ca2": {"Vzz_1e21_V_per_m2": 0.46, "asymmetry": 0.9, "isotope": "43Ca", "quadrupole_coupling_size_MHz": 0.45, "highest_NQR_line_MHz": 0.088}, "Cu": {"Vzz_1e21_V_per_m2": -2.25, "asymmetry": 0.33, "Vzz_axis": "at right angles to c (towards a neighbouring Cu)", "isotope": "63Cu", "quadrupole_coupling_size_MHz": 11.9, "highest_NQR_line_MHz": 6.08}, "Ag": {"Vzz_1e21_V_per_m2": -4.84, "asymmetry": 0.0}}}, "structure": {"cell": {"a": 7.741, "c": 14.806}, "sites": [["Ca", "4c", 0, 0, 0], ["Ca", "16l", 0.1717, 0.6717, 0.1413], ["Cu", "8h", 0.389, 0.889, 0], ["Ag", "4a", 0, 0, 0.25]], "relaxed_in": "r²SCAN", "starting_structure": "a calculated one from the Alexandria database"}, "ground_state": {"method": "r²SCAN", "program": "dft", "energy_above_hull_meV_per_atom": 0, "magnetic_order": "none"}, "notes_on_the_results": {"notes": ["By Löwdin's projections, Cu's d orbitals hold 9.78 electrons, and dxy + dx²−y² − (dxz + dyz)/2 − dz² is 0.00, with z along the axis of Vzz. These counts move charge from anions to cations, so they compare only between sites with like neighbours, and to about 0.03 electron. A positive imbalance makes Vzz more positive, but uneven p orbitals, which aren't counted, often outweigh it.", "At Ca1, Ca2 and Ag, a coarser mesh of k-points may change the gradient by up to a quarter, or by 0.04 × 10²¹ V/m² where it is small.", "Where the asymmetry is near 1, Vzz's sign and axis say little."]}, "run_times": {"this_property": ["r²SCAN single point with electric field gradients (16 atoms, 432 k-points): 16 s on 16 vCPUs (AMD EPYC).", "r²SCAN single point with electric field gradients (16 atoms, 200 k-points): 35 s on 4 vCPUs (AMD EPYC).", "r²SCAN single point (16 atoms, 200 k-points): 45 s on 4 vCPUs (AMD EPYC).", "Together these used 9.6 vCPU-minutes."]}}